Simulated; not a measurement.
{"formula": "Y13Mg2", "space_group": "P-1", "property": "magnetic moments under pressure", "method": {"name": "r²SCAN, from cells of slightly less and more volume with the shape and atoms relaxed, at 0 K", "program": "dft", "known_error": "In our tests of r²SCAN on three strongly magnetic metals, the net moment's fall with pressure was within 12% of the measured one in two of them, but three times too small in YFe₂, and in 29 crystals whose d ln m/d ln V was 1 or more, another meta-GGA found no magnetic order in half, and typically differed by a factor of two in the rest."}, "notes": ["The remaining notes are on the crystal's structure and ground state.", "r²SCAN can give a metal moments that are too large, or that the real one lacks, and can choose the wrong order."], "caution": "The crystal's structure or ground state is in some doubt; see the notes after the results.", "values": {"log_moment_slope_with_log_volume": 1.07, "hydrostatic_bulk_modulus_GPa": 39.8}, "structure": {"cell": {"a": 6.752, "b": 8.717, "c": 9.134, "alpha": 65.23, "beta": 80.47, "gamma": 82.88}, "sites": [["Y", "1a", 0, 0, 0], ["Y", "2i", 0.13, 0.4748, 0.7469], ["Y", "2i", 0.1895, 0.2304, 0.1589], ["Y", "2i", 0.2517, 0.9428, 0.5756], ["Y", "2i", 0.3084, 0.6643, 0.9731], ["Y", "2i", 0.3654, 0.414, 0.3928], ["Y", "2i", 0.4934, 0.1371, 0.7945], ["Mg", "2i", 0.059, 0.7589, 0.3844]], "relaxed_in": "r²SCAN", "starting_structure": "a calculated one from the Alexandria database"}, "ground_state": {"method": "r²SCAN", "program": "dft", "energy_above_hull_meV_per_atom": 56, "magnetic_order": "antiferromagnetic"}, "notes_on_the_results": {"notes": ["With 2% less and more volume (steps of 0.02 in ln V), and the shape and atoms relaxed, in the same magnetic order, the pressure changes by +0.82 and −0.77 GPa, which is a bulk modulus of 39.8 GPa. Each 1% of volume changes a by 0.37%, b by 0.29% and c by 0.33%, and the angles too.", "The integral of the spin density's size, which is 0.50 μB per atom, changes by −2.19% when squeezed and by +2.08% when stretched, so d ln m/d ln V is 1.07.", "The remaining notes are on the crystal's structure and ground state.", "Against the structure on which the magnetic orders were first compared, the lowest one's relaxation strains the crystal by up to 1.4% and shifts atoms by up to 0.10 Å."]}, "run_times": {"this_property": ["r²SCAN relaxation in a fixed cell, 9 runs (30 atoms, 96 k-points, spin-polarised): from 9.8 min (1 step) to 34 min (3 steps) on 16 vCPUs (Intel Xeon), summing to 2.8 h."]}}